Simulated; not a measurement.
{"formula": "Re3B", "space_group": "Cmcm", "property": "the elastic constants, and the bulk, shear and Young's moduli, in HSE06", "method": {"name": "small strains in HSE06, starting from the crystal as relaxed in HSE06", "program": "dft", "run_in": "HSE06", "as_run": ["There are no elastic constants in HSE06. A strained cell's energy doesn't fit a stress that is linear in the strain, as happens near an instability. That was in r²SCAN at HSE06's lattice, where the cells are first relaxed, so none was run in HSE06."], "in_general": "The crystal is relaxed in HSE06, with D3 dispersion if its ground state is in HSE06+D3 or has layers, chains or molecules, and strained slightly along each independent direction, in its magnetic order. Each cell's atoms are relaxed on a coarse k-mesh, and r²SCAN's change of stress on a fine one corrects for that, except in magnetic, correlated or nearly gapless insulators. The moduli are Hill's means at 0 K. The DFT code relaxes the crystal and each strained cell's atoms, and gives the stresses. Our own scripts combine them and fit the constants.", "caveats": ["This is the usual orthorhombic Re₃B. A monoclinic form has been made under high pressure, of which we have no coordinates."]}, "structure": {"cell": {"a": 2.885, "b": 9.315, "c": 7.252}, "sites": [["Re", "4c", 0, 0.0757, 0.25], ["Re", "8f", 0, 0.3672, 0.0654], ["B", "4c", 0, 0.7545, 0.25]], "relaxed_in": "HSE06", "starting_structure": "a measured one from the Crystallography Open Database"}, "values": {"bulk_modulus_in_HSE06_in_GPa": null, "shear_modulus_in_HSE06_in_GPa": null, "Young's_modulus_in_HSE06_in_GPa": null}, "notes_on_the_results": {"notes": ["There are no elastic constants in HSE06. A strained cell's energy doesn't fit a stress that is linear in the strain, as happens near an instability. That was in r²SCAN at HSE06's lattice, where the cells are first relaxed, so none was run in HSE06."]}, "run_times": {"this_calculation": ["r²SCAN relaxation in a fixed cell for the elastic constants, 7 runs (8 atoms, 5,290 k-points): from 2.0 min (6 steps) to 6.6 min (5 steps) on 16 vCPUs, summing to 29 min."]}}